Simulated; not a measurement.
{"formula": "La3Co4Al4", "space_group": "I-43m", "property": "relaxed structure and formation energy", "method": {"name": "r²SCAN", "program": "dft", "known_error": "On magnetic metals in our tests, it missed measured formation enthalpies by 0.08 eV per atom and volumes by 2% on average. Its competing phases and elements may have used any of our builds. Put on one zero, their energies agreed within 0.13 meV per atom in nine of ten, but about one magnetic run in fifty ended in another state."}, "notes": ["A learned potential took the relaxation's first steps, and DFT finished it. No distortion of lower symmetry was looked for, except any that an order of spins or orbitals brings, so the crystal may be unstable against one.", "The hull is built from a list of measured and predicted phases of these elements, in the same method. Most of those were relaxed by a learned potential and then loosely by DFT, which in a few left the potential's cell as it was.", "In our tests the cohesive energies of 22 transition metals missed by 0.4 eV per atom on average, and a compound carries its elements' errors in proportion.", "The states at the Fermi level are averaged over about 0.1 eV.", "The formation energy is relative to double hcp La, ferromagnetic fcc Co (lower in r²SCAN than its usual form) and fcc Al.", "Our list of phases has no other structure of this formula, so none was compared.", "r²SCAN puts the magnetic metals Cr, Fe and Co too low in energy beside many of their compounds, so one that has been made can seem unstable, most of all where that element is among its competing phases. In our tests, the formation energies of CoSb, Co₂P, Zr₂Co, HfCo₂, FeGe, FeSi and Cr₃Si lay about 0.1 to 0.2 eV per atom above measured ones, but those of Pt's alloys with Cr or Fe (CrPt₃, FePt, FePt₃ and Fe₃Pt) lay about as far below.", "r²SCAN can give a metal moments that are too large, or that the real one lacks, and can choose the wrong order."], "caution": "Some of these results are doubtful; see the notes after them.", "structure": {"cell": {"a": 7.52}, "sites": [["La", "6b", 0, 0.5, 0.5], ["Co", "8c", 0.118, 0.118, 0.118], ["Al", "8c", 0.3024, 0.3024, 0.3024]], "relaxed_in": "r²SCAN", "before_relaxation": {"source": "a calculated one from the Alexandria database", "space_group": "I-43m", "cell": {"a": 7.486}, "sites": [["La", "6b", 0, 0.5, 0.5], ["Co", "8c", 0.1184, 0.1184, 0.1184], ["Al", "8c", 0.3029, 0.3029, 0.3029]]}}, "values": {"formation_energy_eV_per_atom": -0.293, "energy_above_hull_meV_per_atom": 106, "cohesive_energy_eV_per_atom": 4.39, "band_gap_eV": 0.0, "states_at_fermi_level_per_eV_per_atom": 0.7, "unenhanced_sommerfeld_coefficient_mJ_per_K2_per_mol_of_atoms": 1.65, "density_g_per_cm3": 5.94, "volume_Å3_per_atom": 19.33, "magnetic_order": "antiferromagnetic", "kind_of_order_is_decided_in_this_method": true, "net_moment_μB_per_formula_unit": 0.0, "dimensions_of_bonding": 3, "is_polar": false, "nearest_neighbours_Å": {"Co–Al": 2.4, "La–Al": 3.1}, "neighbours": {"La": "8 Al (4 at 3.10 and 4 at 3.54 Å), 4 Co at 3.13 Å and 4 La at 3.76 Å", "Co": "4 Al (1 at 2.40 and 3 at 2.52 Å), 3 Co at 2.51 Å and 3 La at 3.13 Å", "Al": "4 Co (1 at 2.40 and 3 at 2.52 Å) and 6 La (3 at 3.10 and 3 at 3.54 Å)"}, "shortest_distances_of_other_pairs_Å": {"Al–Al": 3.92}, "lowest_mixture_of_other_formulas": [{"formula": "CoAl", "space_group": "Pm-3m", "share_of_atoms": 0.649, "formation_energy_eV_per_atom": -0.537, "structure_is_from": "the Materials Project"}, {"formula": "La4Co", "space_group": "I4_1/amd", "share_of_atoms": 0.195, "formation_energy_eV_per_atom": -0.05, "structure_is_from": "Alexandria"}, {"formula": "La3Al", "space_group": "P6_3/mmc", "share_of_atoms": 0.156, "formation_energy_eV_per_atom": -0.259, "structure_is_from": "the Materials Project"}], "energy_above_that_mixture_meV_per_atom": 106}, "notes_on_the_results": {"notes": ["In its magnetic order, a distortion strains the crystal by up to 1.2% and shifts atoms by up to 0.05 Å, which is averaged out in the structure that is given."]}, "run_times": {"relaxation_and_ground_state": ["The learned potential PET-OMat, first guess at the structure, which DFT may not use (11 atoms): 9 s on 4 vCPUs (AMD EPYC).", "r²SCAN single point, 8 runs: from 5 s (11 atoms, 6×6×6 k-mesh, light settings) to 20 s (11 atoms, 6×6×6 k-mesh, spin-polarised, light settings) on 4 vCPUs (AMD EPYC), summing to 1.7 min.", "r²SCAN single point, 5 runs (22 atoms): from 12 s (108 k-points, light settings) to 41 s (256 k-points, spin-polarised) on 16 vCPUs, summing to 2.1 min.", "r²SCAN relaxation, 2 runs (11 atoms, 6×6×6 k-mesh, 4 steps): 9 to 14 s each on 4 vCPUs (AMD EPYC).", "r²SCAN relaxation (22 atoms, 96 k-points, spin-polarised, 8 steps): 47 s on 16 vCPUs (AMD EPYC).", "r²SCAN single point with band energies (22 atoms, 256 k-points, bands at 109 k-points, spin-polarised): 87 s on 16 vCPUs (AMD EPYC).", "Together these used 78 vCPU-minutes."]}}